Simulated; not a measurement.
{"material": "amorphous Ge₆Se₄₉Te₄₅", "nominal_atomic_percent": {"Ge": 6.0, "Se": 49.0, "Te": 45.0}, "how_its_cells_were_made": "A learned potential (a NEP) cooled 6 melts of about 100 atoms (starting temperature 1200 K) at 0.7 K/ps, under 0.3 GPa, and another, PET-MAD, annealed them. VASP, in r²SCAN+rVV10 without spin, then relaxed each glass's atoms and volume at 0 K. The melts were cooled under a load, which was chosen to bring six trial glasses near their measured densities. So fast a quench leaves more disorder than a real glass has, and the composition may really crystallise or unmix.", "cells": 6, "density": {"method": "The volume that VASP's r²SCAN+rVV10 gave after the learned potential's quench.", "known_error": "It was about 4% under the measured density in 32 chalcogenide glasses and films.", "g_per_cm3": 5.04}, "thermal_conductivity": {"method": "Calculated by the harmonic theory of Allen and Feldman, in r²SCAN+rVV10 without spin, by our plane-wave PAW DFT code. That relaxed each cell's atoms again at its volume, to 0.003 eV/Å, and found its force constants by perturbation theory, at 300 eV and Γ. They were interpolated to 4×4×4 wavevectors, with the long-ranged forces of the Born charges. Those forces are left out in cells 1, 2, 3, 4 and 6, and the levels there are smeared by 0.05 eV. A mode's diffusivity sums its couplings to the others by the heat flux, and we gave that sum's delta function a Gaussian's standard deviation of 0.29 to 0.31 meV, which is four spacings of the lower half of the modes. The modes have Bose–Einstein statistics, and the structure is frozen at every temperature. Anharmonicity, the long free paths of sound waves, any electrons' heat and a film's interfaces are left out.", "known_error": "It usually reads low, and it failed its check on changes. For about 35 chalcogenide glasses and films at room temperature, it gave a median of about 0.75 of the measured value, and 0.6 to 1.15 for eight in ten. Most bulk selenides read about 0.7, as did Ge₂Sb₂Te₅, the best-measured film, while one laboratory's films and two Te-rich glasses mostly read high. It followed the changes among bulk Ge–Ga–Se glasses, but among like tellurides it did worse than assuming none. Other temperatures are unchecked, and many such glasses soften or crystallise below 600 K.", "numerical_tests": "In tests on about ten chalcogenide cells, another k-point moved the value at 300 K by up to 4%, and the recommended 500 eV by about 1% at most. Leaving out the Born charges' forces lowered it by 2 to 6%. VASP's force constants, with our own sum, gave 7% more in one cell. Twice the atoms moved GeSe₂'s by −1 ± 3%.", "cautions": ["Some of these results are doubtful; see the notes after them."], "at_300_k_w_per_m_k": 0.135, "its_standard_error_over_the_cells": 0.003, "by_cell_at_300_k_w_per_m_k": {"1": 0.128, "2": 0.127, "3": 0.137, "4": 0.136, "5": 0.135, "6": 0.15}, "thermal_diffusivity_at_300_k_mm2_per_s": 0.112, "by_temperature_w_per_m_k": {"100 K": 0.128, "150 K": 0.132, "200 K": 0.134, "250 K": 0.135, "300 K": 0.135, "400 K": 0.136, "500 K": 0.136, "600 K": 0.136}, "notes_on_the_results": {"cautions": ["In cells 2 and 4, some interpolated modes away from Γ are imaginary, and are left out.", "Cell 4: Its response to a field was very uneven, or off by over 10% by the program's estimate, so it was run again without the field.", "Cell 6: Its response to a field was very uneven, or off by over 10% by the program's estimate, so it was run again without the field."]}}, "minimum_thermal_conductivity": {"method": "Cahill and Pohl's formula, for comparison, with the speeds of sound from Voigt's averages of VASP's r²SCAN+rVV10 elastic constants. For those a learned potential proposed how the ions follow a strain.", "known_error": "It reads high. For about 35 chalcogenides, the value at 300 K was a median 1.3 times the measured one, and 1.1 to 2.1 for eight in ten. Such cells' Young's moduli average about 14% under the measured ones, so the speeds are probably a little low.", "longitudinal_and_transverse_speeds_km_per_s": [2.12, 1.13], "at_300_k_w_per_m_k": 0.23, "at_high_temperature_w_per_m_k": 0.24}, "thermodynamics": {"method": "Our harmonic sums over the same r²SCAN+rVV10 modes of our DFT code, at constant volume.", "known_error": "They weren't checked against measurements. They leave out anharmonicity, expansion, the glass transition and the configurational entropy.", "heat_capacity_j_per_g_k": {"100 K": 0.194, "150 K": 0.219, "200 K": 0.231, "250 K": 0.237, "300 K": 0.24, "400 K": 0.243, "500 K": 0.245, "600 K": 0.246}, "vibrational_entropy_at_300_k_j_per_k_and_mole_of_atoms": 47.3, "zero_point_energy_mev_per_atom": 20.9}, "vibrations": {"method": "Our sums over the same harmonic r²SCAN+rVV10 modes and Allen–Feldman diffusivities of our DFT code, with the cells pooled. A participation ratio is 1 where all atoms share a mode's energy equally.", "known_error": "They weren't checked against measurements. In four cells of various glasses, VASP's wavenumbers agreed within about 5 cm⁻¹ (root mean square). So small a cell describes the lowest band poorly, and overstates a localised mode's participation ratio.", "columns": ["per cent of the modes", "their mean diffusivity in mm²/s", "per cent of the conductivity at 300 K", "their mean participation ratio at Γ", "per cent of the infrared intensity at Γ, by the Born charges of cell 5"], "by_wavenumber_per_cm": {"0 to 20": [4.1, 0.423, 16.0, 0.41, 0.9], "20 to 40": [12.3, 0.254, 28.8, 0.48, 3.4], "40 to 60": [14.0, 0.176, 22.6, 0.46, 5.3], "60 to 80": [13.2, 0.122, 14.8, 0.43, 10.8], "80 to 100": [11.5, 0.09, 9.4, 0.36, 12.8], "100 to 120": [8.2, 0.056, 4.1, 0.24, 10.4], "120 to 140": [4.7, 0.028, 1.2, 0.13, 4.9], "140 to 160": [5.0, 0.022, 1.0, 0.1, 10.3], "160 to 180": [5.4, 0.017, 0.8, 0.09, 10.6], "180 to 200": [5.6, 0.014, 0.7, 0.09, 8.4], "200 to 220": [4.7, 0.01, 0.4, 0.07, 6.8], "220 to 240": [3.6, 0.004, 0.1, 0.04, 2.6], "240 to 260": [3.1, 0.004, 0.1, 0.05, 1.7], "260 to 280": [2.3, 0.005, 0.1, 0.05, 5.0], "280 to 300": [2.1, 0.004, 0.1, 0.04, 5.6], "300 to 320": [0.3, 0.002, 0.0, 0.04, 0.5]}}, "run_times": ["r²SCAN+rVV10 relaxation, perturbation theory and Allen–Feldman sums in our DFT code, 5 runs (100 atoms): 2,847 to 3,304 s each on 16 vCPUs (AMD EPYC).", "r²SCAN+rVV10 relaxation, perturbation theory with a field and Allen–Feldman sums in our DFT code, 3 runs (100 atoms): 3,384 to 4,783 s each on 16 vCPUs (AMD EPYC)."]}